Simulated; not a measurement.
{"formula": "Ti5Ag", "space_group": "Cmmm", "property": "magnetic moments under pressure", "method": {"name": "r²SCAN, from cells of slightly less and more volume with the shape and atoms relaxed, at 0 K", "program": "dft", "known_error": "In our tests of r²SCAN on three strongly magnetic metals, the net moment's fall with pressure was within 12% of the measured one in two of them, but three times too small in YFe₂, and in 29 crystals whose d ln m/d ln V was 1 or more, another meta-GGA found no magnetic order in half, and typically differed by a factor of two in the rest."}, "notes": ["The remaining notes are on the crystal's structure and ground state.", "r²SCAN can give a metal moments that are too large, or that the real one lacks, and can choose the wrong order."], "values": {"log_moment_slope_with_log_volume": 1.14, "hydrostatic_bulk_modulus_GPa": 113}, "structure": {"cell": {"a": 4.165, "b": 11.936, "c": 4.188}, "sites": [["Ti", "2a", 0, 0, 0], ["Ti", "4i", 0, 0.3263, 0], ["Ti", "4j", 0, 0.1693, 0.5], ["Ag", "2c", 0.5, 0, 0.5]], "relaxed_in": "r²SCAN", "starting_structure": "a calculated one from the Alexandria database"}, "ground_state": {"method": "r²SCAN", "program": "dft", "energy_above_hull_meV_per_atom": 64, "magnetic_order": "antiferromagnetic"}, "notes_on_the_results": {"notes": ["With 2% less and more volume (steps of 0.02 in ln V), and the shape and atoms relaxed, in the same magnetic order, the pressure changes by +2.36 and −2.18 GPa, which is a bulk modulus of 113 GPa. Each 1% of volume changes a by 0.31%, b by 0.37% and c by 0.32%.", "The integral of the spin density's size, which is 0.42 μB per atom, changes by −2.23% when squeezed and by +2.35% when stretched, so d ln m/d ln V is 1.14."]}, "run_times": {"this_property": ["r²SCAN relaxation in a fixed cell, 6 runs (12 atoms, 432 k-points, spin-polarised): from 33 s (1 step) to 86 s (3 steps) on 16 vCPUs (Intel Xeon), summing to 6.5 min."]}}